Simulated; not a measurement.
{"material": "amorphous Ta₀.₆Nb₀.₄O₂.₅ on 4H-SiC", "family": "amorphous insulators on GaN and silicon carbide", "design": {"channel": "4H-SiC", "host": "Ta", "guest": "Nb", "share": 0.4, "nitrogen": 0}, "what": "band alignment of amorphous Ta₀.₆Nb₀.₄O₂.₅ on 4H-SiC(0001)", "method": "The line-up is the mean of 10 stacks in r²SCAN, and the insulator's edges are the median of 6 vibrating cells in dielectric-dependent PBE0. All were quenched with the learned potential PET-MAD. The channel's edges are HSE06's, with spin–orbit coupling. The code is our DFT code, but for the channel's lattice and spin–orbit shift and the permittivity, which are VASP's. The interfaces are abrupt, with no interlayer. A stack has a gap if r²SCAN gives it over 0.3 eV at its one k-point. The others are averaged in, and the barriers are unsound if they are the majority. The optical permittivity is from r²SCAN in VASP.", "check_against_measurements": {"summary": "Barriers for holes were compared with 18 photoemission values from three groups, mostly of simple oxides on GaN. A change of insulator within one group's values was 0.63 eV off, against 1.03 eV for predicting no change, but among the metal oxides alone it was hardly better than predicting no change. Barriers for electrons failed the same check (1.6 eV off, no better than no change), and oxynitrides, the interface's own dipole and the other properties are unchecked.", "properties": {"barrier for holes": {"bar": "missed, with an error in a change of 0.63 eV, where 0.5 was allowed and predicting no change gives 1.03", "least_change_taken_as_resolved": "0.65 eV"}}, "failed": {"barrier for electrons": "an error in a change of 1.63 eV, against a bar of 0.50 and 1.60 for predicting no change"}}, "known_limit": "Against 12 measured cases on GaN and SiC, ten of this method's conduction edges were within about 0.8 eV, as often high as low. MgO's was about 3 eV too low, and that of an oxide of Al and Ti 1.5 eV too high. So a change in the barrier for electrons between insulators was no better than predicting none.", "caveats": ["By our own rule, a cell is partly crystallised if its cations' strongest Bragg peak is over half a perfect crystal's. Glassy ones have 0.15 to 0.4 of it, and some lie between.", "The hybrid's gaps of these glasses can miss those of real films by about 2 eV either way. Silica's is 9.9 eV against a measured 8.9 (Afanas'ev and Stesmans, 2000), and MgO's barriers on GaN are 2.3 eV for holes and 0.1 for electrons, against a measured 1.2 and 2.8 (Supardan and colleagues, 2019)."], "percent_of_stacks_with_a_gap": 100.0, "channel_gap_ev": 3.137, "values": {"electron_barrier_ev": 0.204, "hole_barrier_ev": 2.084, "insulator_gap_ev": 5.425, "density_g_cm3": 5.478, "optical_permittivity": 3.893}, "standard_errors_of_sampling": {"electron_barrier_ev": 0.072, "hole_barrier_ev": 0.068, "insulator_gap_ev": 0.098, "density_g_cm3": 0.134, "optical_permittivity": 0.083}, "partly_crystallised_but_counted_with_the_rest": {"stacks": "0 of 10", "cells_of_the_glass": "0 of 6"}, "definitions": "The barrier for holes is the channel's valence edge less the insulator's, and that for electrons is the insulator's conduction edge less the channel's. By our own rule, the glass's valence edge passes over one filled level for every 20 anions, which in oxides usually puts it 0.2 to 0.7 eV under the highest, and with nitrogen can put it further. Its conduction edge passes over up to as many empty levels that are spread over fewer than ten atoms.", "run_times": ["r²SCAN and HSE06 on the channel's crystal in our DFT code (8 atoms): 8 s on 16 vCPUs (Intel Xeon).", "melt, quench and vibrations of the glass with PET-MAD, 6 runs (98 atoms): 1,461 to 2,230 s each on 4 vCPUs (AMD EPYC).", "r²SCAN relaxation of the glass in our DFT code, 6 runs (98 atoms): 199 to 407 s each on 16 vCPUs (AMD EPYC).", "levels of the glass in our DFT code, once with HSE06 and twice with dielectric-dependent PBE0, 6 runs (98 atoms): 219 to 662 s each on 16 vCPUs (AMD EPYC, Intel Xeon).", "melt and quench of the insulator on the channel with PET-MAD, 10 runs (271 atoms): 981 to 1,884 s each on 16 vCPUs (AMD EPYC, Intel Xeon).", "r²SCAN relaxation of the stack in our DFT code, 10 runs (367 atoms): 191 to 363 s each on 16 vCPUs (AMD EPYC)."]}